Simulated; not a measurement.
{"formula": "Ag2PdF6", "space_group": "P4_2/mnm", "property": "Raman spectrum", "method": {"name": "harmonic modes at Γ, from force constants, Born charges and Raman tensors by perturbation theory in r²SCAN, with Placzek's formula for a powder's areas at 532 nm and 300 K, off resonance", "program": "The DFT code, with our own scripts for the modes, their symmetries and their areas", "known_error": "In our tests on 40 insulators, half of 110 measured Raman lines were met within 1.4%, and nine in ten within 7%; the line of largest area was the one that is measured strongest in 8 of 10 crystals (whose spectra we took from memory), and no efficiency was set against a measured one."}, "notes": ["Strongest means of largest area. Widths aren't calculated, and a narrow line may stand taller.", "Only a few kinds of bond are examined in naming a mode's motion, so it may also stretch others.", "The remaining notes are on the crystal's structure and ground state.", "r²SCAN puts Cu's and Ag's filled d levels too high, so such a compound's gap is typically 1 to 2 eV too narrow, and can close."], "caution": "Some of these results are doubtful; see the notes after them.", "structure": {"cell": {"a": 5.101, "c": 10.359}, "sites": [["Ag", "4e", 0, 0, 0.3374], ["Pd", "2a", 0, 0, 0], ["F", "4f", 0.2701, 0.2701, 0], ["F", "8j", 0.3173, 0.3173, 0.3606]], "relaxed_in": "r²SCAN", "starting_structure": "a calculated one from the Open Quantum Materials Database"}, "values": {"lines_allowed_by_symmetry": 16, "strongest_line_cm-1": 439, "strongest_line_percent_of_area": 47, "strongest_line_efficiency_1e-9_per_cm_per_sr": 120000, "total_efficiency_1e-9_per_cm_per_sr": 260000, "lines": [{"frequency_cm-1": 18, "symmetry": "B1g", "area_percent_of_strongest": null, "kinetic_energy_and_motion": "F 100%; turns PdF₆ groups"}, {"frequency_cm-1": 38, "symmetry": "Eg", "area_percent_of_strongest": null, "kinetic_energy_and_motion": "Ag 81%, F 19%"}, {"frequency_cm-1": 79, "symmetry": "Eg", "area_percent_of_strongest": 7, "kinetic_energy_and_motion": "F 52%, Ag 48%"}, {"frequency_cm-1": 118, "symmetry": "A1g", "area_percent_of_strongest": "<1", "kinetic_energy_and_motion": "Ag 98%"}, {"frequency_cm-1": 120, "symmetry": "Eg", "area_percent_of_strongest": 2, "kinetic_energy_and_motion": "F 57%, Ag 43%"}, {"frequency_cm-1": 124, "symmetry": "B2g", "area_percent_of_strongest": "<1", "kinetic_energy_and_motion": "Ag 94%"}, {"frequency_cm-1": 176, "symmetry": "Eg", "area_percent_of_strongest": 8, "kinetic_energy_and_motion": "F 79%, Ag 21%; turns PdF₆ groups"}, {"frequency_cm-1": 197, "symmetry": "B1g", "area_percent_of_strongest": "<1", "kinetic_energy_and_motion": "F 100%; bends PdF₆ groups"}, {"frequency_cm-1": 217, "symmetry": "Eg", "area_percent_of_strongest": 1, "kinetic_energy_and_motion": "F 93%; bends PdF₆ groups"}, {"frequency_cm-1": 249, "symmetry": "A1g", "area_percent_of_strongest": 7, "kinetic_energy_and_motion": "F 98%; bends PdF₆ groups"}, {"frequency_cm-1": 266, "symmetry": "B2g", "area_percent_of_strongest": 7, "kinetic_energy_and_motion": "F 94%; bends PdF₆ groups"}, {"frequency_cm-1": 433, "symmetry": "B2g", "area_percent_of_strongest": 44, "kinetic_energy_and_motion": "F 100%; stretches Pd–F"}, {"frequency_cm-1": 439, "symmetry": "A1g", "area_percent_of_strongest": 100, "kinetic_energy_and_motion": "F 100%; stretches Pd–F"}, {"frequency_cm-1": 461, "symmetry": "Eg", "area_percent_of_strongest": 6, "kinetic_energy_and_motion": "F 100%; stretches Pd–F antisymmetrically"}, {"frequency_cm-1": 469, "symmetry": "B2g", "area_percent_of_strongest": 9, "kinetic_energy_and_motion": "F 100%; stretches Pd–F"}, {"frequency_cm-1": 470, "symmetry": "A1g", "area_percent_of_strongest": 23, "kinetic_energy_and_motion": "F 100%; stretches Pd–F"}], "optical_modes_by_where_symmetry_allows_them": {"Raman": "4A1g + 2B1g + 4B2g + 6Eg", "infrared": "4A2u + 8Eu", "neither Raman nor infrared": "A1u + 2A2g + 5B1u + B2u"}, "mean_electronic_permittivity": 6.93}, "ground_state": {"method": "r²SCAN", "program": "dft", "energy_above_hull_meV_per_atom": 0, "magnetic_order": "none"}, "notes_on_the_results": {"notes": ["Its lines under 50 cm⁻¹ aren't counted among the strongest, in the shares or in the efficiencies. They lie close to the laser's own line, and their areas go nearly as the inverse square of an unsure frequency. As calculated, and in percent of the strongest line above 50 cm⁻¹, those areas are under 1 at 18 and under 1 at 38 cm⁻¹.", "In the vibration at 439 cm⁻¹, with the largest move of an atom taken as 0.1 Å, the first-order changes of length include +0.01 to +0.10 Å for Pd–F (1.95 to 1.96 Å long) and −0.08 to −0.01 Å for Ag–F (2.30 to 2.44 Å long, and changing most at 2.30).", "For the three strongest lines above 50 cm⁻¹, the sites with at least 15% of the kinetic energy are: F2 (99%) in the A1g line at 439 cm⁻¹; F2 (100%) in the B2g line at 433 cm⁻¹; F1 (98%) in the A1g line at 470 cm⁻¹. An element's sites are numbered in the structure's order.", "With a least direct gap of only 1.14 eV in r²SCAN, the Raman strengths are rough, and in our test a gap of 1.2 eV gave ZnO the wrong strongest line. They grow fast as a gap narrows, so any error in the gap shows in them, and a laser of 2.33 eV that is near the real gap, or above it, gives other strengths, by resonance.", "The lowest frequency is too near zero to tell whether the crystal would distort, since for such a vibration a real one under 20 cm⁻¹ can't be told from an imaginary one.", "Its harmonic spectrum, by frozen waves, has a mode of 15i cm⁻¹ at M, so the crystal may distort at 0 K, and all of this is for the undistorted structure."]}, "run_times": {"this_property": ["r²SCAN DFPT Γ-point phonons, permittivity and Born charges with their ground state (18 atoms, 100 k-points, further k-points of its own for the field's response): 1.7 min on 16 vCPUs (Intel Xeon).", "r²SCAN DFPT Raman tensors and χ⁽²⁾ with their ground state (18 atoms, 75 k-points, 196-point k-mesh for the density and further k-points of its own for the field's response): 6.1 min on 16 vCPUs (Intel Xeon).", "Together these used 2.1 vCPU-hours."]}}